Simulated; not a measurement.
{"formula": "LaCu2As2O4Te2", "space_group": "C2/m", "property": "Bader charges", "method": {"name": "r²SCAN, with Bader's analysis of the density", "program": "our DFT code", "known_error": "In our tests on over 100 crystals, our DFT code's and VASP's mean charges of an element differed by 0.01 e in the median, and by about 0.3 e at most, in perchlorates, where our DFT code's match a calculation with all the electrons."}, "notes": ["A Bader charge is not an oxidation state: in a salt it's usually smaller, and in an alloy it also counts how the atoms share the space.", "Our own script averages the atoms' charges, and gives any maximum of the density on a bond between two like atoms of a non-metal or metalloid to those atoms.", "Electrons between the atoms, as in an electride, count as an atom's unless the density has a maximum there.", "The values leave out spin–orbit coupling."], "values": {"mean_charges_e": {"La": 2.26, "Cu": 0.25, "As": 1.51, "O": -1.27, "Te": -0.34}, "mean_basin_volumes_Å3": {"La": 18.1, "Cu": 14.9, "As": 18.7, "O": 15.0, "Te": 34.2}}, "structure": {"cell": {"a": 5.875, "b": 5.88, "c": 12.494, "beta": 97.83}, "sites": [["La", "2a", 0, 0, 0], ["Cu", "4h", 0, 0.2781, 0.5], ["As", "4i", 0.4678, 0, 0.1902], ["O", "8j", 0.1668, 0.2816, 0.8875], ["Te", "4i", 0.1929, 0, 0.3734]], "relaxed_in": "r²SCAN", "starting_structure": "a calculated one from the Alexandria database"}, "ground_state": {"method": "r²SCAN", "program": "our DFT code", "energy_above_hull_meV_per_atom": 79, "magnetic_order": "none"}, "notes_on_the_results": {"notes": ["The remaining notes are on the crystal's structure and ground state.", "The ground state's Fermi level lies about 0.6 eV below a gap of about 0.7 eV, with 1 hole between them for every 11 atoms."]}, "run_times": {"this_property": ["Our DFT code, r²SCAN single point with Bader charges (11 atoms, 484 k-points): 19 s on 16 vCPUs (AMD EPYC)."]}}